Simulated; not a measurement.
{"series": "Crystals of M(C15H39N4Si3)(Me) (C15H39N4Si3 is C[Si](C)(C)[N-]CCN(CC[N-][Si](C)(C)C)CC[N-][Si](C)(C)C; Me is [CH3-])", "what_changes": "the metal M, or the crystal's form", "about": "These values are gathered from the members' own records, and the series may have further members that aren't given here. A pair of members is compared in the methods that have both. The methods disagree on it if two put it in opposite orders, each by more than any stated margin, and it's otherwise too close to tell if one is within that margin. Signs are counted likewise. A percentage is null where the mean size is within the margin. Agreement between methods doesn't show that they're right.", "quantities": [{"quantity": "the static energy of sublimation, in kJ/mol", "methods_and_checks": ["Plane-wave PAW DFT in VASP 6.6.1, at 520 eV, without spin–orbit coupling. rev-vdW-DF2 relaxed the crystal, with its cell and in its starting symmetry unless a mode at Γ proved clearly unstable, and the free molecule. r²SCAN-D4, r²SCAN+rVV10 and, in all but the dearest crystals, PBE0-D4 are single points on those structures. The compound is taken to stay this crystal and to evaporate whole: melting, other crystal forms, the loss of a ligand and decomposition weren't calculated, so a value doesn't show that it can be sublimed. In a check against measurements, rev-vdW-DF2 met our marks for enthalpies and temperatures, but missed our mark for changes between like compounds. They're mostly halides, carbonyls, cyclopentadienyls and β-diketonates, with no amide or alkoxide. Some vibrations, single points and gases' shapes were redone after its first scores. On 69 measured crystals the enthalpy's mean error was 13% in rev-vdW-DF2, 13% in r²SCAN-D4, 19% in r²SCAN+rVV10 and 11% in PBE0-D4, with biases of +8%, +3%, +17% and +3%. Part of that is the measurements', as two of one compound differ by 13% on average, in the 39 that have several. In rev-vdW-DF2 the change between 92 like pairs was off by 14 kJ/mol (81% of its mean size), with the right sign in 40 of the 53 changes of 10 kJ/mol or more. On 29, the kelvins at which a measured pressure is reached were off by 8%, 12%, 8% and 12%, in that order of methods, and the pressures by a mean 1.0, 1.6, 1.0 and 1.7 powers of ten. For the 16 metal-organics, hypothetical packings included, log10 of the calculated pressure over the measured one averaged +1.2, +1.9, +0.1 and +2.4, and 9 M(acac)3's entropies of sublimation were 12 to 20% too high, which r²SCAN+rVV10's high enthalpies offset. Hypothetical packings were off by 24% in 25 enthalpies and 15% in 6 temperatures, in rev-vdW-DF2. The worst temperature, ZrBr4's, was off by -44%."], "members": [{"member": "Ti(C15H39N4Si3)(Me) in Pbca, hypothetical, packed as its analogue in COD 2217784", "rev-vdW-DF2": 122.1, "r²SCAN-D4": 106.2, "r²SCAN+rVV10": 121.9, "PBE0-D4": 103.5}, {"member": "Zr(C15H39N4Si3)(Me) in Pbca, COD 2217784", "rev-vdW-DF2": 123.9, "r²SCAN-D4": 106.2, "r²SCAN+rVV10": 122.9, "PBE0-D4": 104.3}, {"member": "Hf(C15H39N4Si3)(Me) in Pbca, hypothetical, packed as its analogue in COD 2217784", "rev-vdW-DF2": 125.1, "r²SCAN-D4": 107.3, "r²SCAN+rVV10": 124.5, "PBE0-D4": 105.4}], "agreement": {"margin": 2.0, "all methods": {"on_each_member's_sign": {"agree": 3, "disagree": 0}, "on_each_pair's_order": {"agree": 0, "disagree": 0, "too_close_to_tell": 3}}, "r²SCAN-D4 against rev-vdW-DF2": {"on_each_member's_sign": {"agree": 3, "disagree": 0}, "on_each_pair's_order": {"agree": 0, "disagree": 0, "too_close_to_tell": 3}, "mean_difference": -17.1, "mean_absolute_difference_as_percent_of_the_mean_size": 13.9, "mean_absolute_difference_in_changes_between_members_as_percent_of_their_mean_size": null}, "r²SCAN+rVV10 against rev-vdW-DF2": {"on_each_member's_sign": {"agree": 3, "disagree": 0}, "on_each_pair's_order": {"agree": 1, "disagree": 0, "too_close_to_tell": 2}, "mean_difference": -0.6, "mean_absolute_difference_as_percent_of_the_mean_size": 0.5, "mean_absolute_difference_in_changes_between_members_as_percent_of_their_mean_size": null}, "PBE0-D4 against rev-vdW-DF2": {"on_each_member's_sign": {"agree": 3, "disagree": 0}, "on_each_pair's_order": {"agree": 0, "disagree": 0, "too_close_to_tell": 3}, "mean_difference": -19.3, "mean_absolute_difference_as_percent_of_the_mean_size": 15.6, "mean_absolute_difference_in_changes_between_members_as_percent_of_their_mean_size": null}}}]}